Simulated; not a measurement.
{"formula": "Ca6Pd5", "space_group": "Immm", "property": "plasma frequency and Fermi velocity", "method": {"name": "r²SCAN", "program": "The DFT code and BoltzTraP2 26.3.1", "known_error": "In our tests on 28 metals, its plasma frequencies missed the measured ones by 13% in the median and were mostly too high, most of all in the magnets Fe and FeSn, at 1.7 and 2.6 times the measured."}, "notes": ["BoltzTraP2 interpolated the bands from 2428 irreducible k-points. The sums over the Fermi surface are at 300 K, without spin–orbit coupling. The plasma frequency is Drude's, unscreened. All electrons are taken to have one mean free path λ, which isn't calculated. Correlations that make electrons heavier are left out."], "structure": {"cell": {"a": 4.956, "b": 7.033, "c": 14.875}, "sites": [["Ca", "4g", 0, 0.2486, 0], ["Ca", "8l", 0, 0.2505, 0.3322], ["Pd", "2b", 0, 0.5, 0.5], ["Pd", "4i", 0, 0, 0.1654], ["Pd", "4j", 0.5, 0, 0.3305]], "relaxed_in": "r²SCAN", "starting_structure": "a calculated one from the Alexandria database"}, "values": {"plasma_frequency_eV": 3.44, "rms_fermi_velocity_1e5_m_per_s": 5.65, "resistivity_times_mean_free_path_1e-16_ohm_m2": 25.2, "lowest_plasma_frequency_eV": 3.31, "highest_plasma_frequency_eV": 3.55, "resistivity_times_mean_free_path_along_best_axis_1e-16_ohm_m2": 24.1, "resistivity_times_mean_free_path_along_worst_axis_1e-16_ohm_m2": 25.7}, "ground_state": {"method": "r²SCAN", "program": "dft", "energy_above_hull_meV_per_atom": 28, "magnetic_order": "none"}, "notes_on_the_results": {"notes": ["The plasma frequency is 3.55 eV along b, 3.45 along a and 3.31 along c, with a root mean square of 3.44. On their own k-mesh, these sums have 0.33 states per eV and atom at the Fermi level.", "The resistivity times λ is 24.1 × 10⁻¹⁶ Ω m² along a, 25.7 along c and 25.7 along b, with a harmonic mean of 25.2."]}, "run_times": {"this_property": ["r²SCAN single point with band energies, 11 runs (11 atoms, 200 k-points): from 11 s (bands at 65 k-points) to 36 s (bands at 810 k-points) on 16 vCPUs (AMD EPYC), summing to 4.7 min.", "BoltzTraP2, band interpolation and Boltzmann transport, 5 runs (11 atoms, 6 bands): from 4 s (65 irreducible k-points) to 32 s (2,428 irreducible k-points) on 4 vCPUs (Intel Xeon), summing to 53 s.", "Together these used 78 vCPU-minutes."]}}